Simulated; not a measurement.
{"formula": "C6H16Cl2N2O3", "space_group": "P2_1", "property": "band gap", "method": {"name": "HSE06, without phonons or spin–orbit coupling, but for the values that name the coupling", "program": "dft", "known_error": "In our tests on crystals of molecules or rare-gas atoms, HSE06's gap was 2 to 4.6 eV narrower than our G₀W₀'s and 3.8 narrower than one measured band gap, though 0.3 above one edge of absorption."}, "notes": ["HSE06's band edges were sought on its k-mesh, at points where the ground state's bands lie at or near their edges, and where its own levels pointed to a narrower gap. So a place that symmetry doesn't fix is usually taken from those bands, and is only rough.", "Coordinates of k are in the reciprocal axes of the conventional cell."], "structure": {"cell": {"a": 7.553, "b": 9.053, "c": 7.795, "beta": 112.93}, "sites": [["C", "2a", 0.0434, 0, 0.4243], ["C", "2a", 0.0734, 0.1379, 0.3237], ["C", "2a", 0.1534, 0.0363, 0.6315], ["C", "2a", 0.3296, 0.1164, 0.6291], ["C", "2a", 0.3989, 0.7983, 0.2063], ["C", "2a", 0.4429, 0.2009, 0.8069], ["H", "2a", 0.0184, 0.5821, 0.2423], ["H", "2a", 0.0516, 0.7102, 0.7193], ["H", "2a", 0.1059, 0.1132, 0.2027], ["H", "2a", 0.1042, 0.9015, 0.3876], ["H", "2a", 0.1915, 0.9364, 0.7163], ["H", "2a", 0.1699, 0.8885, 0.0088], ["H", "2a", 0.2152, 0.5568, 0.5949], ["H", "2a", 0.1972, 0.3152, 0.5089], ["H", "2a", 0.2969, 0.7321, 0.242], ["H", "2a", 0.3419, 0.2437, 0.4084], ["H", "2a", 0.343, 0.2674, 0.8452], ["H", "2a", 0.3532, 0.5372, 0.0531], ["H", "2a", 0.4226, 0.039, 0.5953], ["H", "2a", 0.4221, 0.6467, 0.9128], ["H", "2a", 0.4341, 0.0134, 0.9676], ["H", "2a", 0.4624, 0.8812, 0.3159], ["O", "2a", 0.0476, 0.1375, 0.6916], ["O", "2a", 0.1526, 0.4683, 0.6194], ["O", "2a", 0.3052, 0.8679, 0.0304], ["N", "2a", 0.2415, 0.218, 0.4652], ["N", "2a", 0.4689, 0.5918, 0.0399], ["Cl", "2a", 0.1204, 0.4382, 0.0947], ["Cl", "2a", 0.4195, 0.7252, 0.6548]], "relaxed_in": "r²SCAN+rVV10", "starting_structure": "a measured one from the Crystallography Open Database"}, "values": {"band_gap_eV": 6.9, "gap_type": "indirect", "valence_top_at": "near k = (0.42, 0, −0.14)", "conduction_bottom_at": "Γ", "least_direct_gap_eV": 6.99, "least_direct_gap_at": "near k = (0.1, 0, −0.02)", "band_gap_with_spin_orbit_eV": 6.9}, "ground_state": {"method": "r²SCAN+rVV10", "program": "dft", "energy_above_hull_meV_per_atom": 155, "band_gap_eV": 5.83, "magnetic_order": "none"}, "notes_on_the_results": {"notes": ["Spin–orbit coupling doesn't change the gap in r²SCAN on this structure, and so is taken not to change HSE06's.", "The remaining notes are on the crystal's structure and ground state.", "Another structure of this formula, a measured one (COD 2022065) in space group P2_1 too, made of separate Cl and C₆H₁₆O₃N₂ groups whose atoms are bonded differently, lies 34 meV per atom below the crystal."]}, "run_times": {"this_property": ["HSE06 single point with band energies (58 atoms, 12 k-points, bands at 2 k-points): 3.9 min on 16 vCPUs (AMD EPYC).", "r²SCAN single point, 2 runs (58 atoms): 5 s (20 k-points) and 16 s (80 k-points) on 16 vCPUs (AMD EPYC).", "r²SCAN single point with band energies, 3 runs (58 atoms, 20 k-points): from 11 s (bands at 15 k-points) to 26 s (bands at 71 k-points) on 16 vCPUs (AMD EPYC), summing to 51 s.", "r²SCAN+SOC single point with band energies (58 atoms, 20 k-points, with a search for the band edges): 16 min on 16 vCPUs (AMD EPYC).", "Together these used 5.6 vCPU-hours.", "Of these, the runs added for a study of the band edges with spin–orbit coupling used 4.5 vCPU-hours."]}}